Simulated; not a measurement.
{"formula": "Na2CdCl4", "space_group": "Pbam", "property": "lattice thermal conductivity", "of": {"temperature_K": 300}, "method": {"name": "the phonons' Boltzmann equation with three-phonon, four-phonon and isotope scattering, and wave-like tunnelling between branches, on forces from r²SCAN", "program": "The DFT code, phono3py 4.13 and FourPhonon 1.3, with our own scripts for the force constants", "known_error": "In our tests near 300 K, some in PBEsol, crystals that were too anharmonic for this method or had imaginary modes came out at 0.3 to 4 times the measured value."}, "notes": ["The crystal is taken as perfectly ordered, and any mixing of its elements on one kind of site, as in a solid solution, would usually lower the conductivity, and greatly if their masses differ widely.", "An element's sites are numbered in the order in which the structure lists them.", "Wavevectors q are in the reciprocal axes of the conventional cell.", "The remaining notes are on the crystal's structure and ground state.", "The gap of a halide in r²SCAN is typically 25 to 35% too narrow, by our tests."], "caution": "Some of these results are doubtful; see the notes after them.", "structure": {"cell": {"a": 7.002, "b": 11.986, "c": 3.928}, "sites": [["Na", "4g", 0.0877, 0.3178, 0], ["Cd", "2b", 0, 0, 0.5], ["Cl", "4g", 0.2478, 0.0434, 0], ["Cl", "4h", 0.1254, 0.7964, 0.5]], "relaxed_in": "r²SCAN", "starting_structure": "a calculated one from the Materials Project"}, "values": {"conductivity_W_per_m_K": null}, "ground_state": {"method": "r²SCAN", "program": "dft", "energy_above_hull_meV_per_atom": 5, "magnetic_order": "none"}, "notes_on_the_results": {"notes": ["The conductivity isn't settled, since at 300 K the calculated widths of its phonons are on average 8.7% of their frequencies, and we trust this perturbation theory only up to 8%. The fitted force constants give no imaginary phonon.", "The solution itself came to 0.91 W/(m K), as a mean over directions. That and the figures below may be far off, and count as no values. In our tests, crystals that were too anharmonic mostly came out at 0.4 to 0.9 times their measured conductivities, but CuI at 4 times. The force constants were fitted to the forces in 100 randomly displaced supercells, with Born charges found by perturbation theory with r²SCAN.", "By direction, the solution came to 0.76 W/(m K) along a, 0.78 along b and 1.20 along c.", "The heat capacity is 1.69 MJ/(m³ K). In displacements as large as classical thermal motion's, the cubic forces are 30% of the harmonic ones. The strongest bonds set that figure, which says little of a loosely held atom. Over all the modes, most of which carry little heat, the phonons' widths are on average 8.7% of their frequencies. Four-phonon collisions make 17% of the scattering of those that carry the heat.", "Half of the heat is carried by phonons below 38 cm⁻¹, and nine tenths below 145, in a spectrum that reaches 256. Half is carried by free paths of over 6.0 nm, in modes that hold 1.2% of the heat capacity. Half is carried by phonons that are faster than 1.8 km/s, and half by those that live longer than 3.2 ps. These medians follow whichever modes still carry the heat, so more scattering can raise them.", "By frequency, in steps of 20 cm⁻¹ from zero, the shares of the heat are 18, 35, 16, 9, 5, 4, 3, 3 and 4%, with 4% above 180. By branch, counted from the lowest at each wavevector, the first 6 carry 17, 23, 19, 6, 6 and 3%, and the other 36 together 27%.", "These are the 8 modes with the largest shares of the heat on this mesh of 525 wavevectors, each with its number of equivalent wavevectors, its frequency, speed and lifetime, and their joint share: branch 3 at q = (0, 0, 1/15), ×2, 23 cm⁻¹, 4.0 km/s, 20 ps, 4.2%; branch 2 at q = (0, 0, 1/15), ×2, 13 cm⁻¹, 2.3 km/s, 45 ps, 3.0%; branch 2 at q = (0, 1/5, 0), ×2, 12 cm⁻¹, 2.2 km/s, 46 ps, 2.9%; branch 1 at q = (0, 1/5, 1/15), ×4, 15 cm⁻¹, 1.8 km/s, 33 ps, 2.5%; branch 3 at q = (0, 1/5, 1/15), ×4, 31 cm⁻¹, 3.7 km/s, 7.3 ps, 2.3%; branch 3 at q = (0, 1/5, 0), ×2, 19 cm⁻¹, 3.4 km/s, 13 ps, 2.0%; branch 2 at q = (1/7, 1/5, 1/15), ×8, 24 cm⁻¹, 2.2 km/s, 8.4 ps, 1.8%; branch 2 at q = (1/7, 0, 1/15), ×4, 20 cm⁻¹, 2.3 km/s, 13 ps, 1.7%. The modes nearest Γ also stand for the longer waves that the mesh misses, so their shares, and those of the lowest frequencies, depend on the mesh. The four-phonon rates are sampled at random, so the lifetime and share of a mode that is scattered mostly that way can be far off.", "It would be 15% higher without four-phonon scattering, the same with one isotope of each element, and the same by relaxation times, which treat every collision as resisting the flow. Tunnelling between modes gives 32% of it, or 0.30 W/(m K), which is left out of the shares of the heat above. Our own correction for the longest sound waves, which phono3py's mesh samples poorly, gives 8% of the conductivity. In grains of 100 nm, whose walls scatter every phonon, it is 0.82 W/(m K), or 90% as much. That includes 0.30 W/(m K) of tunnelling, which was calculated again with the walls' scattering added to the modes' widths. Of the heat in those grains, tunnelling aside, half is carried below 44 cm⁻¹ and nine tenths below 153, and the lowest three branches carry 52%. With tunnelling, the conductivity within such a grain is 0.72 W/(m K) along a, 0.69 along b and 1.06 along c. Tunnelling isn't calculated again for the mean values without four-phonon scattering and with one isotope of each element, but is held at 0.30 W/(m K).", "By the fitted force constants, the lowest optical mode at Γ is 45 cm⁻¹, moving the atoms mostly along c, with 73% of its kinetic energy on Cd and 26% on Cl (25% on Cl1); and the lowest mode of the waves that double the cell, at q = (0, 1/2, 0), is 28 cm⁻¹, moving the atoms mostly along a, with 46% of its kinetic energy on Cl (24% on Cl1 and 22% on Cl2), 39% on Cd and 14% on Na. Under 40 cm⁻¹ the fit can be off by tens of cm⁻¹, and can hide a weak instability. A mode can be low because its atoms are heavy, so these shares needn't show which atom is held most loosely.", "At 300 K its phonons are strongly damped. Heat then also shifts their frequencies, which is left out, and can change the value by a third or more.", "A separate calculation of its harmonic spectrum, by frozen waves, found no imaginary mode at its own wavevectors.", "The remaining notes are on the crystal's structure and ground state.", "Learned potentials relaxed some other structures of this formula and put them higher, and DFT didn't calculate them, so one may still be lower."]}, "run_times": {"this_property": ["Drawing of randomly displaced supercells: 2 s on 4 vCPUs (AMD EPYC).", "r²SCAN single point, 72 runs: from 12 s (42 atoms, 2 k-points) to 24 s (70 atoms, 2 k-points) on 4 vCPUs (AMD EPYC), summing to 22 min.", "r²SCAN single point, 32 runs: from 5 s (56 atoms, 4 k-points) to 16 s (70 atoms, 6 k-points) on 16 vCPUs (AMD EPYC), summing to 5.2 min.", "r²SCAN DFPT permittivity and Born charges with their ground state (14 atoms, 30 k-points, further k-points of its own for the field's response): 14 s on 16 vCPUs (AMD EPYC).", "phono3py and FourPhonon, phonon Boltzmann transport with three-phonon scattering and randomly sampled four-phonon processes, after a fit of force constants to given forces (14 atoms, 525 three-phonon q-points): 4.0 min on 16 vCPUs (AMD EPYC).", "Together these used 4.0 vCPU-hours."]}}